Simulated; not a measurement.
{"formula": "Rb2SnI2Br2", "space_group": "I4/mmm", "property": "refractive index and optical absorption", "method": {"name": "r²SCAN+rVV10 by independent particles, moved to HSE06's gap, without excitons, local fields, phonons or spin–orbit coupling", "program": "dft", "known_error": "In our tests on 54 crystals with direct gaps over 1.2 eV, it missed the refractive index measured below the gap by 3% on average, while Abbe numbers were about a quarter too high, and absorption near the edge was often only half the measured."}, "notes": ["If p, d or f levels of I form a band edge, spin–orbit coupling mixes them, which can shrink the spread between polarisations.", "The onsets share the error of HSE06's gap. In our tests on 31 oxides and halides of Zn, Cd, Ga, In, Ge, Sn or Sb, HSE06's gap was nearly always narrower than the measured one, by 0.55 eV on average.", "If this is a halide perovskite, its gap with the coupling is far too narrow: in our tests by 0.5 eV with germanium, and in static cubic cells by 1.1 to 2.1 with tin and 1.5 with lead.", "Coordinates of k are in the reciprocal axes of the conventional cell.", "The remaining notes are on the crystal's structure and ground state.", "The gap of a halide in r²SCAN+rVV10 is typically 25 to 35% too narrow, by our tests.", "With spin–orbit coupling a gap in r²SCAN+rVV10 is usually too narrow, so it needn't be nearer the real one than the gap without."], "caution": "Some of these results are doubtful; see the notes after them.", "structure": {"cell": {"a": 5.711, "c": 18.327}, "sites": [["Rb", "4e", 0, 0, 0.3683], ["Sn", "2a", 0, 0, 0], ["I", "4e", 0, 0, 0.1713], ["Br", "4c", 0, 0.5, 0]], "relaxed_in": "r²SCAN+rVV10", "starting_structure": "a calculated one from the Open Quantum Materials Database"}, "values": {"refractive_index_at_long_wavelengths": 2.2, "electronic_permittivity": 4.84, "refractive_index_at_589_nm": 2.2, "birefringence_at_long_wavelengths": 0.202, "birefringence_at_589_nm": 0.003, "abbe_number": null, "onset_of_direct_absorption_at_1_per_μm_eV": 1.44, "onset_above_band_gap_eV": 0.0, "onset_of_direct_absorption_at_10_per_μm_eV": 2.35, "direct_absorption_at_589_nm_per_μm": 9.3, "efficiency_of_an_ideal_solar_cell_0.5_μm_thick_by_direct_absorption_percent": 32.7}, "ground_state": {"method": "r²SCAN+rVV10", "program": "dft", "energy_above_hull_meV_per_atom": 33, "magnetic_order": "none"}, "notes_on_the_results": {"notes": ["Every transition is moved up by 0.27 eV, which makes the least direct gap 1.44 eV, as in HSE06. That is also its band gap.", "The transition across r²SCAN+rVV10's least direct gap, at the zone-boundary point k = (0.5, 0.5, 0), is allowed: its Kane energy 2|p|²/m is 3.83 eV, as a mean over polarisations (5.7 across c and 0.00 along c). Another strong transition lies only 0.11 eV higher, and isn't counted.", "Some polarisation reaches 1 per μm at 1.44 eV, and at 2.65 eV all of them do, a spread of 1.21 eV. By axis, it is first reached at 1.44 eV across c and 2.65 eV along c.", "Up to 8 eV, the mean ε₂, smoothed by 0.1 eV, has 5 peaks, of which the lowest in energy and the most prominent are 2.4 at 1.7 eV, 3.1 at 3.0 eV, 4.7 at 4.7 eV and 4.2 at 7.1 eV.", "Light of 589 nm lies above the direct gap, so the index there is the real part of a complex one, which we haven't tested and which can change fast with the wavelength. The mean index doesn't rise from 656 nm to 486, where it is 2.24 and 2.21, so it has no Abbe number.", "Sunlight (AM1.5G) offers 31.3 mA/cm² above the band gap of 1.44 eV, of which a film 500 nm thick on a mirror, with no reflection at its front, absorbs 31.1. With only the radiative loss of a perfect absorber with that gap, a film's efficiency would be 32.7%.", "Spin–orbit coupling, which is left out, narrows the least direct gap by 0.19 eV, and may move the onsets by as much. The absorption at 589 nm could then be much stronger."]}, "run_times": {"this_property": ["HSE06 single point with band energies (7 atoms, 75 k-points, bands at 2 k-points): 19 s on 16 vCPUs (Intel Xeon).", "r²SCAN+rVV10 single point with independent-particle optics (7 atoms, 75 k-points, 90 bands, k·p interpolation between the k-points): 65 s on 4 vCPUs (Intel Xeon).", "r²SCAN+rVV10 single point with independent-particle optics (7 atoms, 75 k-points, 1 k-point for the optics, 14 empty bands): 25 s on 4 vCPUs (Intel Xeon).", "Together these used 11 vCPU-minutes."]}}